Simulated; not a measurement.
{"formula": "AcH2F", "space_group": "P6_3/mmc", "property": "refractive index and optical absorption", "method": {"name": "r²SCAN by independent particles, moved to HSE06's gap, without excitons, local fields, phonons or spin–orbit coupling", "program": "dft", "known_error": "In our tests on 54 crystals with direct gaps over 1.2 eV, it missed the refractive index measured below the gap by 3% on average, while Abbe numbers were about a quarter too high, and absorption near the edge was often only half the measured."}, "notes": ["The onsets share the error of HSE06's gap. In our tests on 150 semiconductors to which it gave 1 to 4 eV, HSE06 missed the measured gap by 0.3 eV on average, and was up to about 1 eV too narrow in ionic ones.", "The remaining notes are on the crystal's structure and ground state.", "The gap in r²SCAN is typically 20 to 30% too narrow, by our tests."], "values": {"refractive_index_at_long_wavelengths": 1.96, "electronic_permittivity": 3.86, "refractive_index_at_589_nm": 2.03, "refractive_index_at_589_nm_by_polarisation": {"across c": 1.97, "along c": 2.13}, "birefringence_at_long_wavelengths": 0.128, "birefringence_at_589_nm": 0.155, "abbe_number": 21, "onset_of_direct_absorption_at_1_per_μm_eV": 3.84, "onset_above_band_gap_eV": 0.53, "onset_of_direct_absorption_at_10_per_μm_eV": 4.66, "direct_absorption_at_589_nm_per_μm": 0, "efficiency_of_an_ideal_solar_cell_0.5_μm_thick_by_direct_absorption_percent": 0.1}, "structure": {"cell": {"a": 4.279, "c": 7.492}, "sites": [["Ac", "2c", "1/3", "2/3", 0.25], ["H", "4f", "1/3", "2/3", 0.5894], ["F", "2b", 0, 0, 0.25]], "relaxed_in": "r²SCAN", "starting_structure": "a calculated one from the Alexandria database"}, "ground_state": {"method": "r²SCAN", "program": "dft", "energy_above_hull_meV_per_atom": 35, "magnetic_order": "none"}, "notes_on_the_results": {"notes": ["Every transition is moved up by 0.44 eV, which makes the least direct gap 3.82 eV, as in HSE06. The band gap in HSE06 is 3.31 eV, and without phonons nothing is absorbed between the two.", "The transition across r²SCAN's least direct gap, at Γ, is allowed: its Kane energy 2|p|²/m is 5.23 eV, as a mean over polarisations (0.00 across c and 16 along c).", "Some polarisation reaches 1 per μm at 3.82 eV, and at 4.64 eV all of them do, a spread of 0.83 eV. By axis, it is first reached at 4.64 eV across c and 3.82 eV along c.", "Up to 11 eV, the mean ε₂, smoothed by 0.1 eV, has 5 peaks, of which the lowest in energy and the most prominent are 4.8 at 4.9 eV, 4.1 at 6.6 eV, 4.8 at 7.2 eV and 4.4 at 9.7 eV."]}, "run_times": {"this_property": ["HSE06 single point with band energies (8 atoms, 81 k-points, bands at 1 k-point): 9 s on 16 vCPUs (Intel Xeon).", "r²SCAN single point with independent-particle optics, 2 runs (8 atoms, 196 k-points): 11 s (1 k-point for the optics, 38 empty bands) and 4.1 min (50 empty bands, k·p interpolation between the k-points) on 4 vCPUs (Intel Xeon).", "Together these used 20 vCPU-minutes."]}}